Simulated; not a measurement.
{"formula": "BaMgAlSi2", "space_group": "I-4m2", "property": "orbital make-up of the electronic states", "method": {"name": "r²SCAN, with Löwdin's projections of the states", "program": "our DFT code", "known_error": "In our tests on 61 crystals, our DFT code and VASP agreed within 0.05 eV on a centre and 1 point on a share nine times in ten, but another choice of orbitals often changes a share by 10 to 60% of itself, and typically moves a centre by 0.1 eV, or by 0.3 for an early metal's d and 0.7 for a metal's p."}, "notes": ["Our DFT code projects the states on free atoms' orbitals, made orthogonal by Löwdin's method, and our own script averages over energy, so counts and shares are approximate.", "A shell's centre is the mean energy of the middle 80% of its filled states, over all its element's atoms, and its marks are the means around their 10% and 90% points. Its count includes its share of the bonds, so a formally empty shell has one too.", "Energies are from the Fermi level, and states are counted down to −17 eV. A shell may have gaps between its marks, so its centre is a mean and needn't be a level. Weight in a distant band can pull a mark far out, and the centre too.", "Densities of states are of both spins, and are converged to about 5%, except beside narrow peaks and in dips. Those at the Fermi level are averaged over about 0.1 eV, so beside a steep edge they take in its tail.", "The rest of the states lies in shells that aren't named, such as most elements' outer s, or in no orbital, as between the atoms. Most metals' empty p shells aren't projected on, so their neighbours' counts and shares take in part of that weight.", "The empty d shell of Ba is projected on for the shares, and not for the counts.", "The d shell of Ba is wide enough to take in part of the neighbours' states, so its weight at the Fermi level can be too high.", "These states are calculated without spin–orbit coupling, which would split Ba 5p."], "values": {"filled_shells": {"Ba 5p": {"electrons_per_atom": 6.0, "centre_eV": -13.59, "lower_mark_eV": -13.8, "upper_mark_eV": -12.3}, "Al 3p": {"electrons_per_atom": 2.3, "centre_eV": -4.01, "lower_mark_eV": -9.0, "upper_mark_eV": -1.0}, "Si 3p": {"electrons_per_atom": 3.5, "centre_eV": -2.78, "lower_mark_eV": -6.1, "upper_mark_eV": -0.9}}, "states_at_the_fermi_level_per_eV_per_atom": 0.39, "mean_states_per_eV_per_atom_in_ranges_from_the_fermi_level": {"−1.5 to 0 eV": 0.32, "−0.3 to 0 eV": 0.55, "0 to 0.3 eV": 0.3, "0 to 1.5 eV": 0.31}, "shares_at_the_fermi_level_percent": {"Si 3p": 30, "Ba 5d": 29, "Al 3p": 15, "the rest": 26}, "states_at_the_fermi_level_per_eV_per_atom_of_its_element": {"Ba 5d": 0.58, "Al 3p": 0.29, "Si 3p": 0.29}}, "structure": {"cell": {"a": 4.454, "c": 11.377}, "sites": [["Ba", "2a", 0, 0, 0], ["Mg", "2c", 0, 0.5, 0.25], ["Al", "2d", 0, 0.5, 0.75], ["Si", "4e", 0, 0, 0.3825]], "relaxed_in": "r²SCAN", "starting_structure": "a calculated one from the Alexandria database"}, "ground_state": {"method": "r²SCAN", "program": "our DFT code", "energy_above_hull_meV_per_atom": 58, "magnetic_order": "none"}, "notes_on_the_results": {"notes": ["Within 1.5 eV of the Fermi level the density of states, per eV and atom and averaged over about 0.1 eV, is highest (0.59) at −0.20 eV. It stays above half of that from −0.38 to +0.18 eV. Within 1.5 eV of the Fermi level it is lowest (0.19) at −0.70 eV."]}, "run_times": {"this_property": ["Our DFT code, r²SCAN single point with density of states, 2 runs (5 atoms, 9×9×9 k-mesh, 16×16×16 k-mesh for the density of states): 35 s each on 4 vCPUs (AMD EPYC).", "Of these, the runs added for the analysis of the shells (methods run: r²SCAN) used 2.3 vCPU-minutes.", "Of these, the runs added for the analysis of the Fermi level (methods run: r²SCAN) used 2.3 vCPU-minutes.", "A calculation may also rest on runs that weren't added for it."]}}